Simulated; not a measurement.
{"series": "dissociative adsorption, as the site's atoms change (reaction: SiHCl₃(g) → SiCl₃* + H*; crystal: Si; face: (001)-2×1; cover of the other sites: none; site: the two atoms of one dimer)", "what_changes": "the site's atoms", "about": "These values are gathered from the members' own records, and the series may have further members that aren't given here. A pair of members is compared in the methods that have both. The methods disagree on it if two put it in opposite orders, each by more than any stated margin, and it's otherwise too close to tell if one is within that margin. Signs are counted likewise. A percentage is null where the mean size is within the margin. Agreement between methods doesn't show that they're right.", "quantities": [{"quantity": "the barrier from the lowest earlier minimum on the surface to the saddle, in eV", "methods_and_checks": ["Plane-wave PAW DFT on slabs in the DFT code, with no zero-point terms. A learned potential proposed the structures, r²SCAN+rVV10 converged them, and any other method is a single point on those. This sort of step missed our check against measurements. Against 3 measured activation energies of hydrides' and HCl's sticking on Si(001) and Ge(001), with zero-point terms added and the lowest of our mechanisms for each, r²SCAN+rVV10 was off by 0.33 eV on average (98% of their mean size), and too low in each. On the same structures the error was 0.26 eV (77%) in HSE06-D3(BJ), 0.21 eV (62%) in rev-vdW-DF2, 0.19 eV (57%) in RPBE. An apparent activation energy of sticking is only a rough measure of the saddle's energy from the gas. RPBE has no dispersion term, so can put a state that dispersion binds, as it does a large adsorbed molecule, far too high. The methods' agreement is therefore also counted without it."], "members": [{"member": "at the two atoms of one dimer (bare Ge and bare Ge)", "r²SCAN+rVV10": 0.59, "HSE06-D3(BJ)": 0.67, "rev-vdW-DF2": 0.65, "RPBE": 0.63}, {"member": "at the two atoms of one dimer (bare Si and bare Ge)", "r²SCAN+rVV10": 0.38, "HSE06-D3(BJ)": 0.44, "rev-vdW-DF2": 0.44, "RPBE": 0.49}, {"member": "at the two atoms of one dimer (bare Si and bare Si)", "r²SCAN+rVV10": 0.33, "HSE06-D3(BJ)": 0.3, "rev-vdW-DF2": 0.35, "RPBE": 0.44}], "agreement": {"margin": 0.03, "all methods but RPBE": {"on_each_member's_sign": {"agree": 3, "disagree": 0}, "on_each_pair's_order": {"agree": 3, "disagree": 0}}, "all methods": {"on_each_member's_sign": {"agree": 3, "disagree": 0}, "on_each_pair's_order": {"agree": 3, "disagree": 0}}, "HSE06-D3(BJ) against r²SCAN+rVV10": {"on_each_member's_sign": {"agree": 3, "disagree": 0}, "on_each_pair's_order": {"agree": 3, "disagree": 0}, "mean_difference": 0.0367, "mean_absolute_difference_as_percent_of_the_mean_size": 13.1, "mean_absolute_difference_in_changes_between_members_as_percent_of_their_mean_size": 42.3}, "rev-vdW-DF2 against r²SCAN+rVV10": {"on_each_member's_sign": {"agree": 3, "disagree": 0}, "on_each_pair's_order": {"agree": 3, "disagree": 0}, "mean_difference": 0.0467, "mean_absolute_difference_as_percent_of_the_mean_size": 10.8, "mean_absolute_difference_in_changes_between_members_as_percent_of_their_mean_size": 15.4}, "RPBE against r²SCAN+rVV10": {"on_each_member's_sign": {"agree": 3, "disagree": 0}, "on_each_pair's_order": {"agree": 3, "disagree": 0}, "mean_difference": 0.0867, "mean_absolute_difference_as_percent_of_the_mean_size": 20.0, "mean_absolute_difference_in_changes_between_members_as_percent_of_their_mean_size": 26.9}}}, {"quantity": "the largest rise on the whole way from the reactants to the products, any desorption included, in eV", "methods_and_checks": ["Plane-wave PAW DFT on slabs in the DFT code, with no zero-point terms. A learned potential proposed the structures, r²SCAN+rVV10 converged them, and any other method is a single point on those. This sort of step missed our check against measurements. Against 3 measured activation energies of hydrides' and HCl's sticking on Si(001) and Ge(001), with zero-point terms added and the lowest of our mechanisms for each, r²SCAN+rVV10 was off by 0.33 eV on average (98% of their mean size), and too low in each. On the same structures the error was 0.26 eV (77%) in HSE06-D3(BJ), 0.21 eV (62%) in rev-vdW-DF2, 0.19 eV (57%) in RPBE. An apparent activation energy of sticking is only a rough measure of the saddle's energy from the gas. RPBE has no dispersion term, so can put a state that dispersion binds, as it does a large adsorbed molecule, far too high. The methods' agreement is therefore also counted without it."], "members": [{"member": "at the two atoms of one dimer (bare Ge and bare Ge)", "r²SCAN+rVV10": 0.59, "HSE06-D3(BJ)": 0.67, "rev-vdW-DF2": 0.65, "RPBE": 0.83}, {"member": "at the two atoms of one dimer (bare Si and bare Ge)", "r²SCAN+rVV10": 0.38, "HSE06-D3(BJ)": 0.44, "rev-vdW-DF2": 0.44, "RPBE": 0.7}, {"member": "at the two atoms of one dimer (bare Si and bare Si)", "r²SCAN+rVV10": 0.33, "HSE06-D3(BJ)": 0.3, "rev-vdW-DF2": 0.35, "RPBE": 0.6}], "agreement": {"margin": 0.03, "all methods but RPBE": {"on_each_member's_sign": {"agree": 3, "disagree": 0}, "on_each_pair's_order": {"agree": 3, "disagree": 0}}, "all methods": {"on_each_member's_sign": {"agree": 3, "disagree": 0}, "on_each_pair's_order": {"agree": 3, "disagree": 0}}, "HSE06-D3(BJ) against r²SCAN+rVV10": {"on_each_member's_sign": {"agree": 3, "disagree": 0}, "on_each_pair's_order": {"agree": 3, "disagree": 0}, "mean_difference": 0.0367, "mean_absolute_difference_as_percent_of_the_mean_size": 13.1, "mean_absolute_difference_in_changes_between_members_as_percent_of_their_mean_size": 42.3}, "rev-vdW-DF2 against r²SCAN+rVV10": {"on_each_member's_sign": {"agree": 3, "disagree": 0}, "on_each_pair's_order": {"agree": 3, "disagree": 0}, "mean_difference": 0.0467, "mean_absolute_difference_as_percent_of_the_mean_size": 10.8, "mean_absolute_difference_in_changes_between_members_as_percent_of_their_mean_size": 15.4}, "RPBE against r²SCAN+rVV10": {"on_each_member's_sign": {"agree": 3, "disagree": 0}, "on_each_pair's_order": {"agree": 3, "disagree": 0}, "mean_difference": 0.277, "mean_absolute_difference_as_percent_of_the_mean_size": 63.8, "mean_absolute_difference_in_changes_between_members_as_percent_of_their_mean_size": 30.8}}}, {"quantity": "the saddle's energy from the gas, in eV", "methods_and_checks": ["Plane-wave PAW DFT on slabs in the DFT code, with no zero-point terms. A learned potential proposed the structures, r²SCAN+rVV10 converged them, and any other method is a single point on those. This sort of step missed our check against measurements. Against 3 measured activation energies of hydrides' and HCl's sticking on Si(001) and Ge(001), with zero-point terms added and the lowest of our mechanisms for each, r²SCAN+rVV10 was off by 0.33 eV on average (98% of their mean size), and too low in each. On the same structures the error was 0.26 eV (77%) in HSE06-D3(BJ), 0.21 eV (62%) in rev-vdW-DF2, 0.19 eV (57%) in RPBE. An apparent activation energy of sticking is only a rough measure of the saddle's energy from the gas. RPBE has no dispersion term, so can put a state that dispersion binds, as it does a large adsorbed molecule, far too high. The methods' agreement is therefore also counted without it."], "members": [{"member": "at the two atoms of one dimer (bare Ge and bare Ge)", "r²SCAN+rVV10": 0.13, "HSE06-D3(BJ)": 0.05, "rev-vdW-DF2": 0.2, "RPBE": 0.83}, {"member": "at the two atoms of one dimer (bare Si and bare Ge)", "r²SCAN+rVV10": -0.03, "HSE06-D3(BJ)": -0.14, "rev-vdW-DF2": 0.04, "RPBE": 0.7}, {"member": "at the two atoms of one dimer (bare Si and bare Si)", "r²SCAN+rVV10": -0.08, "HSE06-D3(BJ)": -0.24, "rev-vdW-DF2": -0.04, "RPBE": 0.6}], "agreement": {"margin": 0.03, "all methods but RPBE": {"on_each_member's_sign": {"agree": 2, "disagree": 1}, "on_each_pair's_order": {"agree": 3, "disagree": 0}}, "all methods": {"on_each_member's_sign": {"agree": 1, "disagree": 2}, "on_each_pair's_order": {"agree": 3, "disagree": 0}}, "HSE06-D3(BJ) against r²SCAN+rVV10": {"on_each_member's_sign": {"agree": 2, "disagree": 0, "too_close_to_tell": 1}, "on_each_pair's_order": {"agree": 3, "disagree": 0}, "mean_difference": -0.117, "mean_absolute_difference_as_percent_of_the_mean_size": 145.8, "mean_absolute_difference_in_changes_between_members_as_percent_of_their_mean_size": 38.1}, "rev-vdW-DF2 against r²SCAN+rVV10": {"on_each_member's_sign": {"agree": 2, "disagree": 0, "too_close_to_tell": 1}, "on_each_pair's_order": {"agree": 3, "disagree": 0}, "mean_difference": 0.06, "mean_absolute_difference_as_percent_of_the_mean_size": 75.0, "mean_absolute_difference_in_changes_between_members_as_percent_of_their_mean_size": 14.3}, "RPBE against r²SCAN+rVV10": {"on_each_member's_sign": {"agree": 1, "disagree": 1, "too_close_to_tell": 1}, "on_each_pair's_order": {"agree": 3, "disagree": 0}, "mean_difference": 0.703, "mean_absolute_difference_as_percent_of_the_mean_size": 879.2, "mean_absolute_difference_in_changes_between_members_as_percent_of_their_mean_size": 23.8}}}, {"quantity": "the adsorption energy, in eV", "methods_and_checks": ["Plane-wave PAW DFT on slabs in the DFT code, with no zero-point terms. A learned potential proposed the structures, r²SCAN+rVV10 converged them, and any other method is a single point on those. This sort of step missed our check against measurements. Against 3 measured activation energies of hydrides' and HCl's sticking on Si(001) and Ge(001), with zero-point terms added and the lowest of our mechanisms for each, r²SCAN+rVV10 was off by 0.33 eV on average (98% of their mean size), and too low in each. On the same structures the error was 0.26 eV (77%) in HSE06-D3(BJ), 0.21 eV (62%) in rev-vdW-DF2, 0.19 eV (57%) in RPBE. An apparent activation energy of sticking is only a rough measure of the saddle's energy from the gas. RPBE has no dispersion term, so can put a state that dispersion binds, as it does a large adsorbed molecule, far too high. The methods' agreement is therefore also counted without it."], "members": [{"member": "at the two atoms of one dimer (bare Ge and bare Ge)", "r²SCAN+rVV10": -0.46, "HSE06-D3(BJ)": -0.62, "rev-vdW-DF2": -0.45, "RPBE": 0.2}, {"member": "at the two atoms of one dimer (bare Si and bare Ge)", "r²SCAN+rVV10": -0.41, "HSE06-D3(BJ)": -0.58, "rev-vdW-DF2": -0.4, "RPBE": 0.21}, {"member": "at the two atoms of one dimer (bare Si and bare Si)", "r²SCAN+rVV10": -0.41, "HSE06-D3(BJ)": -0.54, "rev-vdW-DF2": -0.4, "RPBE": 0.15}], "agreement": {"margin": 0.03, "all methods but RPBE": {"on_each_member's_sign": {"agree": 3, "disagree": 0}, "on_each_pair's_order": {"agree": 2, "disagree": 0, "too_close_to_tell": 1}}, "all methods": {"on_each_member's_sign": {"agree": 0, "disagree": 3}, "on_each_pair's_order": {"agree": 0, "disagree": 2, "too_close_to_tell": 1}}, "HSE06-D3(BJ) against r²SCAN+rVV10": {"on_each_member's_sign": {"agree": 3, "disagree": 0}, "on_each_pair's_order": {"agree": 2, "disagree": 0, "too_close_to_tell": 1}, "mean_difference": -0.153, "mean_absolute_difference_as_percent_of_the_mean_size": 35.9, "mean_absolute_difference_in_changes_between_members_as_percent_of_their_mean_size": 80.0}, "rev-vdW-DF2 against r²SCAN+rVV10": {"on_each_member's_sign": {"agree": 3, "disagree": 0}, "on_each_pair's_order": {"agree": 2, "disagree": 0, "too_close_to_tell": 1}, "mean_difference": 0.01, "mean_absolute_difference_as_percent_of_the_mean_size": 2.3, "mean_absolute_difference_in_changes_between_members_as_percent_of_their_mean_size": 0.0}, "RPBE against r²SCAN+rVV10": {"on_each_member's_sign": {"agree": 0, "disagree": 3}, "on_each_pair's_order": {"agree": 0, "disagree": 1, "too_close_to_tell": 2}, "mean_difference": 0.613, "mean_absolute_difference_as_percent_of_the_mean_size": 143.7, "mean_absolute_difference_in_changes_between_members_as_percent_of_their_mean_size": 200.0}}}, {"quantity": "the reaction energy, in eV", "methods_and_checks": ["Plane-wave PAW DFT on slabs in the DFT code, with no zero-point terms. A learned potential proposed the structures, r²SCAN+rVV10 converged them, and any other method is a single point on those. This sort of step missed our check against measurements. Against 3 measured activation energies of hydrides' and HCl's sticking on Si(001) and Ge(001), with zero-point terms added and the lowest of our mechanisms for each, r²SCAN+rVV10 was off by 0.33 eV on average (98% of their mean size), and too low in each. On the same structures the error was 0.26 eV (77%) in HSE06-D3(BJ), 0.21 eV (62%) in rev-vdW-DF2, 0.19 eV (57%) in RPBE. An apparent activation energy of sticking is only a rough measure of the saddle's energy from the gas. RPBE has no dispersion term, so can put a state that dispersion binds, as it does a large adsorbed molecule, far too high. The methods' agreement is therefore also counted without it."], "members": [{"member": "at the two atoms of one dimer (bare Ge and bare Ge)", "r²SCAN+rVV10": -1.86, "HSE06-D3(BJ)": -2.03, "rev-vdW-DF2": -1.57, "RPBE": -0.85}, {"member": "at the two atoms of one dimer (bare Si and bare Ge)", "r²SCAN+rVV10": -2.17, "HSE06-D3(BJ)": -2.33, "rev-vdW-DF2": -1.91, "RPBE": -1.15}, {"member": "at the two atoms of one dimer (bare Si and bare Si)", "r²SCAN+rVV10": -2.48, "HSE06-D3(BJ)": -2.65, "rev-vdW-DF2": -2.3, "RPBE": -1.53}], "agreement": {"margin": 0.03, "all methods but RPBE": {"on_each_member's_sign": {"agree": 3, "disagree": 0}, "on_each_pair's_order": {"agree": 3, "disagree": 0}}, "all methods": {"on_each_member's_sign": {"agree": 3, "disagree": 0}, "on_each_pair's_order": {"agree": 3, "disagree": 0}}, "HSE06-D3(BJ) against r²SCAN+rVV10": {"on_each_member's_sign": {"agree": 3, "disagree": 0}, "on_each_pair's_order": {"agree": 3, "disagree": 0}, "mean_difference": -0.167, "mean_absolute_difference_as_percent_of_the_mean_size": 7.7, "mean_absolute_difference_in_changes_between_members_as_percent_of_their_mean_size": 1.6}, "rev-vdW-DF2 against r²SCAN+rVV10": {"on_each_member's_sign": {"agree": 3, "disagree": 0}, "on_each_pair's_order": {"agree": 3, "disagree": 0}, "mean_difference": 0.243, "mean_absolute_difference_as_percent_of_the_mean_size": 11.2, "mean_absolute_difference_in_changes_between_members_as_percent_of_their_mean_size": 17.7}, "RPBE against r²SCAN+rVV10": {"on_each_member's_sign": {"agree": 3, "disagree": 0}, "on_each_pair's_order": {"agree": 3, "disagree": 0}, "mean_difference": 0.993, "mean_absolute_difference_as_percent_of_the_mean_size": 45.8, "mean_absolute_difference_in_changes_between_members_as_percent_of_their_mean_size": 11.3}}}]}